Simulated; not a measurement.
{"formula": "ReB4", "space_group": "P6_3/mmc", "property": "the elastic constants, and the bulk, shear and Young's moduli, in a hybrid", "method": {"name": "small strains in a hybrid, starting from the crystal as relaxed in r²SCANh", "program": "dft", "run_in": "r²SCANh", "as_run": ["The DFT code strained the relaxed crystal in r²SCANh. Its stresses are corrected for a coarse k-mesh by runs of r²SCAN. r²SCAN has next to no gap there, so a second coarse mesh checks that correction. With unscreened exchange a metal's shear constants may be further off."], "in_general": "The crystal is strained slightly along each independent direction, in the hybrid that relaxed it and its own magnetic order. Each cell's atoms are relaxed on a coarse k-mesh, and r²SCAN's change of stress on a fine one corrects for that, except in a magnetic or correlated insulator, or where a strain nearly closes r²SCAN's gap. The moduli are Hill's means at 0 K. The DFT code relaxes the crystal and each strained cell's atoms, and gives the stresses. Our own scripts combine them and fit the constants.", "caveats": ["Those differ slightly, which adds to the error of any difference between the runs, and can by itself fail a check."]}, "caution": "Some of these results are doubtful; see the notes after them.", "structure": {"cell": {"a": 2.918, "c": 10.774}, "sites": [["Re", "2c", "1/3", "2/3", 0.25], ["B", "4f", "1/3", "2/3", 0.0418], ["B", "4f", "1/3", "2/3", 0.6156]], "relaxed_in": "r²SCANh", "starting_structure": "a guess, made by putting its elements into the structure of WB4 from the Open Quantum Materials Database"}, "values": {"bulk_modulus_in_GPa": 332, "shear_modulus_in_GPa": 254, "Young's_modulus_in_GPa": 608}, "notes_on_the_results": {"notes": ["The DFT code strained the relaxed crystal in r²SCANh. Its stresses are corrected for a coarse k-mesh by runs of r²SCAN. r²SCAN has next to no gap there, so a second coarse mesh checks that correction. With unscreened exchange a metal's shear constants may be further off.", "Elastic constants in GPa (atoms relaxed under strains of about 2%, x along a and y in the plane of a and b): C₁₁ = 627, C₁₂ = 127, C₁₃ = 118, C₃₃ = 1088, C₄₄ = 204.", "A polycrystal, by Hill's mean: bulk modulus 332 GPa, shear modulus 254 GPa, Young's modulus 608 GPa, Poisson's ratio 0.19.", "With 300 k-points on the coarse mesh in place of 243, the bulk and shear moduli are 331 and 251 GPa, and single strains' stiffnesses move by up to 2%.", "Held at r²SCANh's lattice and not its own, and with its atoms relaxed, r²SCAN gives a bulk modulus of 332 GPa and a shear modulus of 245 GPa."], "on_the_method": {"caveats": ["With 300 k-points on the coarse mesh in place of 243, the bulk and shear moduli are 331 and 251 GPa, and single strains' stiffnesses move by up to 2%."]}}, "run_times": {"this_calculation": ["r²SCAN relaxation in a fixed cell for the elastic constants, 5 runs (10 atoms, 2,400 k-points): from 8 s (4 steps) to 54 s (5 steps) on 16 vCPUs, summing to 1.9 min.", "r²SCANh relaxation in a fixed cell for the elastic constants, 4 runs (10 atoms, 243 k-points): from 64 s to 84 s (both of those: 5 steps) on 16 vCPUs, summing to 4.8 min.", "r²SCAN single point for the elastic constants, 8 runs (10 atoms): from 3 s (243 k-points) to 5 s (300 k-points) on 4 vCPUs (AMD EPYC), summing to 32 s.", "r²SCAN single point for the elastic constants, 2 runs (10 atoms, 2,400 k-points): 5 to 6 s each on 4 vCPUs (AMD EPYC).", "r²SCAN single point for the elastic constants, 2 runs (10 atoms, 2,400 k-points): 5 to 6 s each on 16 vCPUs (AMD EPYC).", "r²SCANh single point for the elastic constants, 4 runs (10 atoms, 300 k-points): 11 to 34 s each on 16 vCPUs (AMD EPYC), summing to 92 s.", "Together these used 2.3 vCPU-hours."]}}